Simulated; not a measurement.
{"formula": "MnRu2", "space_group": "Cm", "property": "Bader charges", "method": {"name": "r²SCAN, with Bader's analysis of the density", "program": "our DFT code", "known_error": "In our tests on over 100 crystals, our DFT code's and VASP's mean charges of an element differed by 0.01 e in the median, and by about 0.3 e at most, in perchlorates, where our DFT code's match a calculation with all the electrons."}, "notes": ["Sites are numbered by element in the order of the structure's list, and are given only where an element's atoms differ by 0.05 e or more.", "A Bader charge is not an oxidation state: in a salt it's usually smaller, and in an alloy it also counts how the atoms share the space.", "Our own script averages the atoms' charges, and gives any maximum of the density on a bond between two like atoms of a non-metal or metalloid to those atoms.", "Electrons between the atoms, as in an electride, count as an atom's unless the density has a maximum there.", "The remaining notes are on the crystal's structure and ground state.", "r²SCAN can give a metal moments that are too large, or that the real one lacks, and can choose the wrong order.", "r²SCAN's large moments on Mn made several metals' volumes over 5% too large in our tests."], "caution": "The crystal's structure or ground state is in some doubt; see the notes after the results.", "structure": {"cell": {"a": 9.712, "b": 2.713, "c": 6.316, "beta": 103.68}, "sites": [["Mn", "2a", 0, 0, 0], ["Mn", "2a", 0.3235, 0, 0.6575], ["Ru", "2a", 0.0508, 0, 0.6067], ["Ru", "2a", 0.3829, 0, 0.275], ["Ru", "2a", 0.6611, 0, 0.3313], ["Ru", "2a", 0.7191, 0, 0.9438]], "relaxed_in": "r²SCAN", "starting_structure": "a calculated one from the Alexandria database"}, "values": {"mean_charges_e": {"Mn": 0.58, "Ru": -0.29}, "charges_of_unlike_sites_e": {"Ru1": -0.32, "Ru2": -0.23, "Ru3": -0.24, "Ru4": -0.38}, "mean_basin_volumes_Å3": {"Mn": 10.8, "Ru": 14.8}}, "ground_state": {"method": "r²SCAN", "program": "our DFT code", "energy_above_hull_meV_per_atom": 58, "magnetic_order": "antiferromagnetic"}, "notes_on_the_results": {"notes": ["The remaining notes are on the crystal's structure and ground state.", "Another structure of this formula, one from Alexandria in space group Cmcm, lies 23 meV per atom below the crystal.", "In its magnetic order, a distortion strains the crystal by up to 0.2% and shifts atoms by up to 0.05 Å, which is averaged out in the structure that is given."]}, "run_times": {"this_property": ["Our DFT code, r²SCAN single point with Bader charges (12 atoms, 594 k-points, spin-polarised): 6.3 min on 16 vCPUs (Intel Xeon)."]}}